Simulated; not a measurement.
{"formula": "Hg5SeS4", "space_group": "P3m1", "property": "electronic permittivity and Born charges", "method": {"name": "HSE06 perturbation theory, with the ions held, on the structure from r²SCAN+rVV10", "program": "dft", "known_error": "In our tests of HSE06 on 19 crystals without moments, the electronic permittivity was typically 2% from the measured one, and at worst 35% too low."}, "notes": ["HSE06, or a U, can also open a gap in a crystal that is really a metal, and an insulator's response then doesn't apply to it."], "caution": "The crystal's structure or ground state is in some doubt; see the notes after the results.", "values": {"electronic_permittivity": null, "refractive_index": null, "principal_refractive_indices": null, "birefringence": null, "reflectance_below_the_gap": null, "electronic_polarisability_Å3_per_formula_unit": null, "electronic_permittivity_tensor": null, "born_charges_e": null}, "structure": {"cell": {"a": 4.202, "c": 34.362}, "sites": [["Hg", "1a", 0, 0, 0], ["Hg", "1a", 0, 0, 0.1965], ["Hg", "1a", 0, 0, 0.3931], ["Hg", "1a", 0, 0, 0.5981], ["Hg", "1a", 0, 0, 0.8033], ["Hg", "1b", "1/3", "2/3", 0.0983], ["Hg", "1b", "1/3", "2/3", 0.2948], ["Hg", "1b", "1/3", "2/3", 0.491], ["Hg", "1b", "1/3", "2/3", 0.696], ["Hg", "1b", "1/3", "2/3", 0.9017], ["Se", "1a", 0, 0, 0.5206], ["Se", "1a", 0, 0, 0.7257], ["S", "1a", 0, 0, 0.1219], ["S", "1a", 0, 0, 0.3185], ["S", "1a", 0, 0, 0.9253], ["S", "1b", "1/3", "2/3", 0.0236], ["S", "1b", "1/3", "2/3", 0.2202], ["S", "1b", "1/3", "2/3", 0.4169], ["S", "1b", "1/3", "2/3", 0.622], ["S", "1b", "1/3", "2/3", 0.827]], "relaxed_in": "r²SCAN+rVV10", "starting_structure": "a calculated one from the Alexandria database"}, "ground_state": {"method": "r²SCAN+rVV10", "program": "dft", "energy_above_hull_meV_per_atom": 45, "magnetic_order": "none"}, "notes_on_the_results": {"notes": ["No permittivity is given. The response's own run in HSE06 ended with no gap, or almost none. It had only one start, so its state needn't be the lowest.", "The crystal has no gap in r²SCAN+rVV10, and a separate run found one of 0.08 eV in HSE06. Band gap in HSE06, with spin–orbit coupling: none, or under 0.05 eV, against 0.08 eV without it.", "The remaining notes are on the crystal's structure and ground state.", "The ground state's bands, in r²SCAN+rVV10, touch or overlap only slightly, and that functional can close a real gap."]}, "run_times": {"this_property": ["HSE06 single point (20 atoms, 25 k-points): 62 s on 16 vCPUs (AMD EPYC)."]}}